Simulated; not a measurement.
{"formula": "MnO(SO4)", "space_group": "C2/c", "property": "surface energy and band edges", "of": {"face": "(1 1 -1)", "terminations": ["O, with O at 0.17 Å and O at 0.25 Å beneath it as cut", "O, with Mn at 0.80 Å beneath it as cut"]}, "method": {"name": "r²SCAN+U (U = 1.7 eV on Mn) on a slab, with HSE06 for the band edges that are marked so", "program": "dft", "known_error": "Magnets with a gap are untested, and on ten faces of other crystals ionisation energies were on average 0.8 eV too low in r²SCAN and 0.4 eV off in HSE06, and up to 1.7 and 1.1 too low. No slab in those tests had a U."}, "notes": ["The slab was started in the crystal's magnetic order, and no other was tried at the face.", "The moments are sizes, for each element's outermost atoms, however deep those lie. Each is within a sphere whose radius is about 0.4 of its atom's shortest bond, so a change in that bond at the face changes the value by that alone.", "The cut breaks 8.8 Mn–O (1.78 to 1.95 Å) bonds per nm², for the two new faces together.", "The slab's two sides differ, so its energy and stress are their means, and any pair of numbers is in the order of the terminations.", "With a U, the d or f electrons at a face may have several states, and no other was sought.", "The slab is bare and stoichiometric. A learned potential (PET-OMat) chose its cut and starting positions, from which r²SCAN+U relaxed it, with its middle held. A reconstruction may have been missed.", "The remaining notes are on the crystal's structure and ground state.", "In our tests on oxides, the gap in r²SCAN with a U missed measured ones by 0.5 eV on average, and was about as often too wide as too narrow.", "r²SCAN+U can choose the wrong magnetic order, or give one to a crystal that really has none."], "caution": "Some of these results are doubtful; see the notes after them.", "values": {"mean_surface_energy_J_per_m2": 0.38, "ionisation_energy_eV": [8.53, 7.26], "electron_affinity_eV": [7.54, 6.26], "ionisation_energy_hse06_eV": [9.53, 7.97], "electron_affinity_hse06_eV": [7.38, 5.82], "mean_tensile_surface_stress_averaged_over_directions_N_per_m": -0.7, "outer_atoms_move_out_from_slab_middle_A": [{"O": 0.02}, {"O": 0.49}], "moment_within_spheres_of_topmost_atoms_μB": [{"Mn": 2.29}, {"Mn": 1.46}], "their_moment_within_spheres_in_the_crystal_μB": [{"Mn": 2.27}, {"Mn": 2.27}]}, "structure": {"cell": {"a": 6.458, "b": 7.875, "c": 6.728, "beta": 115.14}, "sites": [["Mn", "4a", 0, 0, 0], ["S", "4e", 0, 0.3281, 0.25], ["O", "4e", 0, 0.9254, 0.25], ["O", "8f", 0.0991, 0.2229, 0.1295], ["O", "8f", 0.1797, 0.4382, 0.4079]], "relaxed_in": "r²SCAN+U (U = 1.7 eV on Mn)", "starting_structure": "a calculated one from the Alexandria database", "slab": {"atoms": 140, "thickness_A": 22.7, "surface_cell": {"a": 7.07, "b": 10.36, "gamma": 68.5}}}, "ground_state": {"method": "r²SCAN+U", "program": "dft", "energy_above_hull_meV_per_atom": 105, "magnetic_order": "antiferromagnetic"}, "notes_on_the_results": {"notes": ["Relaxing moves O atoms by up to 1.5 Å, so the values are of a face that has rearranged, and may no longer end as it was cut.", "Relaxed in a learned potential, the crystal itself gains a little by distorting, which may have lowered this surface energy by up to 0.02 J/m².", "The remaining notes are on the crystal's structure and ground state.", "Another structure of this formula, one from the Materials Project in space group P-1, lies 10 meV per atom below the crystal."]}, "run_times": {"this_property": ["The learned potential PET-OMat, first guess at the structure, which DFT may not use (28 atoms): 9 s on 4 vCPUs (AMD EPYC).", "The learned potential PET-OMat, screening and relaxations of candidate slabs, 4 runs: from 3.1 min (at most 96 atoms, 1 face) to 15 min (at most 200 atoms, 5 faces) on 16 vCPUs (AMD EPYC), summing to 30 min.", "r²SCAN+U relaxation in a fixed cell, 8 runs (spin-polarised, cell with vacuum): from 3.8 min (56 atoms, 12 k-points, 12 steps) to 15 min (140 atoms, 24 k-points, 9 steps) on 16 vCPUs (Intel Xeon), summing to 64 min.", "r²SCAN+U single point, 13 runs (spin-polarised): from 25 s (28 atoms, 96 k-points) to 19 min (140 atoms, 54 k-points, cell with vacuum) on 16 vCPUs (Intel Xeon), summing to 71 min.", "r²SCAN+U single point with band energies, 3 runs (spin-polarised): from 16 s (28 atoms, 72 k-points, bands at 1 k-point) to 21 min (140 atoms, 54 k-points, bands at 17 k-points, cell with vacuum) on 16 vCPUs (Intel Xeon), summing to 35 min.", "r²SCAN+U single point with band energies (28 atoms, 24 k-points, bands at 1 k-point, spin-polarised): 15 s on 4 vCPUs (Intel Xeon).", "HSE06 single point with band energies (28 atoms, 24 k-points, bands at 2 k-points, spin-polarised): 56 s on 16 vCPUs (Intel Xeon).", "HSE06 single point, 3 runs (spin-polarised, cell with vacuum): from 4.8 min (56 atoms, 9 k-points) to 16 min (84 atoms, 6 k-points) on 16 vCPUs (Intel Xeon), summing to 32 min.", "Together these used 62 vCPU-hours.", "These runs were for 3 cuts of its faces together."]}}